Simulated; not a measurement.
{"formula": "Na3NdEr2Te6", "space_group": "C2/m", "property": "relaxed structure and formation energy", "method": {"name": "r²SCAN+rVV10", "program": "our DFT code"}, "notes": ["A learned potential took the relaxation's first steps, and DFT finished it. No distortion of lower symmetry was looked for, except any that an order of spins or orbitals brings, so the crystal may be unstable against one.", "The values with spin–orbit coupling rest on a further run, with no atom moved. All the others leave it out. In our tests on six compounds, our DFT code and VASP differed by 0.01 eV per atom on average in the coupling's effect on the formation energy.", "The hull is built from a list of measured and predicted phases of these elements, in the same method. Most of those were relaxed by a learned potential and then loosely by DFT, which in a few left the potential's cell as it was.", "A label such as Na1 counts that element's sites, in the structure's order.", "The formation energy is relative to bcc Na, double hcp Nd, hcp Er (taken without spin, though weak 5d moments would lower that metal by about 20 meV per atom in r²SCAN with 4f frozen) and trigonal Te.", "Our list of phases has no other structure of this formula, so none was compared.", "Nd and Er are calculated as trivalent, with their 4f electrons held in the core, so those moments and levels are left out. Their PAW files are pslibrary's, regenerated with an added f projector that was set by agreement with VASP.", "Holding 4f in the core leaves false steps in formation energy from one lanthanide to the next. The energy above the hull mostly cancels these steps. A frozen 4f shell overstates the lanthanides' contraction. In our r²SCAN tests against measured cells, insulators' volumes were typically 2% too large with Pr or Nd and 1 to 2% too small with Dy to Tm, against 0.5% too large with Y, La or Lu.", "The gap in r²SCAN+rVV10 is typically 20 to 30% too narrow, by our tests.", "With spin–orbit coupling a gap in r²SCAN+rVV10 is usually too narrow, so it needn't be nearer the real one than the gap without.", "Its values with spin–orbit coupling are our DFT code's without it, plus the changes that VASP finds in r²SCAN, since our DFT code can't add it with our PAW files that hold 4f electrons in the core."], "structure": {"cell": {"a": 7.638, "b": 13.233, "c": 7.852, "beta": 108.95}, "sites": [["Na", "2a", 0, 0, 0], ["Na", "4g", 0, 0.3368, 0], ["Nd", "2d", 0, 0.5, 0.5], ["Er", "4h", 0, 0.1672, 0.5], ["Te", "4i", 0.2353, 0, 0.736], ["Te", "8j", 0.2506, 0.3285, 0.7365]], "relaxed_in": "r²SCAN+rVV10", "before_relaxation": {"source": "a calculated one from the Alexandria database", "space_group": "C2/m", "cell": {"a": 7.708, "b": 13.352, "c": 7.994, "beta": 108.79}, "sites": [["Na", "2a", 0, 0, 0], ["Na", "4g", 0, 0.3364, 0], ["Nd", "2d", 0, 0.5, 0.5], ["Er", "4h", 0, 0.1672, 0.5], ["Te", "4i", 0.2347, 0, 0.7328], ["Te", "8j", 0.2493, 0.3287, 0.7331]]}}, "values": {"formation_energy_eV_per_atom": -1.558, "energy_above_hull_meV_per_atom": 3, "band_gap_eV": 1.43, "gap_is_direct": false, "least_direct_gap_eV": 2.04, "density_g_per_cm3": 5.81, "volume_Å3_per_atom": 31.28, "magnetic_order_without_4f_moments": "none", "formation_energy_with_spin_orbit_eV_per_atom": -1.544, "band_gap_with_spin_orbit_eV": 1.13, "least_direct_gap_with_spin_orbit_eV": 1.9, "dimensions_of_bonding": 3, "is_polar": false, "nearest_neighbours_Å": {"Er–Te": 3.06, "Na–Te": 3.15, "Nd–Te": 3.15}, "neighbours": {"Na1": "6 Te (2 at 3.15 and 4 at 3.24 Å) [NaTe₆ octahedron, angles 86 to 94°]", "Na2": "6 Te (2 at 3.18, 2 at 3.21 and 2 at 3.24 Å) [NaTe₆ octahedron, angles 85 to 96°]", "Nd": "6 Te (2 at 3.15 and 4 at 3.16 Å) [NdTe₆ octahedron]", "Er": "6 Te (4 at 3.06 and 2 at 3.07 Å) [ErTe₆ octahedron]", "Te1": "2 Er at 3.07 Å, 3 Na (1 at 3.15 and 2 at 3.21 Å) and 1 Nd at 3.15 Å", "Te2": "2 Er at 3.06 Å, 1 Nd at 3.16 Å and 3 Na (1 at 3.18 and 2 at 3.24 Å)"}, "lowest_mixture_of_other_formulas": [{"formula": "NaErTe2", "space_group": "R-3m", "share_of_atoms": 0.667, "formation_energy_eV_per_atom": -1.552, "structure_is_by_analogy": true}, {"formula": "NaNdTe2", "space_group": "R-3m", "share_of_atoms": 0.333, "formation_energy_eV_per_atom": -1.579, "structure_is_by_analogy": true}], "energy_above_that_mixture_meV_per_atom": 3}, "notes_on_the_results": {"notes": ["Through its 6 Te, each Na shares edges with 6 Na, 2 Nd and 4 Er, and corners with 2 Nd and 4 Er. Through its 6 Te, Nd shares edges with 6 Na and 6 Er, and corners with 6 Na. Through its 6 Te, Er shares edges with 6 Na, 3 Nd and 3 Er, and corners with 6 Na.", "No moments survive from a start with parallel spins.", "The band gap is indirect, from Γ to the zone-boundary point k = (0.5, 0.5, −0.5). The least direct gap lies at a point near k = (0, 0.8, 0). Here k is in the reciprocal axes of the conventional cell.", "In VASP's r²SCAN, the gap with spin–orbit coupling is 1.16 eV, against 1.46 eV without it. Its band edges weren't searched for again with spin–orbit coupling, so its gap with that may be too wide."], "on_the_method": {"known_error": "On compounds with a large volume per atom in our tests, it missed measured formation enthalpies by 0.06 eV per atom and volumes by 1.7% on average. Its competing phases and elements may have used any of our builds. Put on one zero, their energies agreed within 0.13 meV per atom in nine of ten, but about one magnetic run in fifty ended in another state."}}, "run_times": {"relaxation_and_ground_state": ["The learned potential PET-OMat, first guess at the structure, which DFT may not use (12 atoms): 9 s on 4 vCPUs (Intel Xeon).", "Our DFT code, r²SCAN+rVV10 single point (12 atoms, 3×3×3 k-mesh, spin-polarised): 10 s on 4 vCPUs (AMD EPYC).", "Our DFT code, r²SCAN+rVV10 single point (12 atoms, 108 k-points): 9 s on 16 vCPUs (Intel Xeon).", "Our DFT code, r²SCAN+rVV10 relaxation (12 atoms, 3×3×3 k-mesh, 5 steps): 16 s on 16 vCPUs (Intel Xeon).", "Our DFT code, r²SCAN+rVV10 single point with band energies, 3 runs (12 atoms, 3×3×3 k-mesh): from 8 s (bands at 30 k-points) to 10 s (bands at 48 k-points) on 16 vCPUs (Intel Xeon), summing to 27 s."]}}